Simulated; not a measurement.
{"formula": "Sr2SnS3F2", "space_group": "Pnma", "property": "relaxed structure and ground state", "method": {"name": "PBEsol", "program": "dft", "in_general": "The crystal is relaxed with density functional theory in a plane-wave PAW code, using PBEsol, a GGA functional, with spin. DFT starts from a learned potential's guess (PET-MAD or PET-OMat) where that lies near the starting structure, and from the starting structure too where the guess goes far. A few collinear magnetic orders are tried wherever a moment survives, and the relaxation keeps the starting symmetry unless such an order lowers it. All this is at 0 K, for perfectly ordered crystals, without zero-point energy, spin–orbit coupling, a Hubbard U or long-range dispersion forces."}, "values": {"volume_Å3_per_atom": 20.38, "density_g_per_cm3": 4.36, "formation_energy_eV_per_atom": -2.211, "band_gap_eV": 1.99, "least_direct_gap_eV": 1.99, "magnetic_order": "none"}, "structure": {"cell": {"a": 5.894, "b": 18.801, "c": 5.885}, "sites": [["Sr", "8d", 0.2465, 0.0736, -0.0031], ["Sn", "4c", 0.3462, 0.25, 0.5715], ["S", "4c", 0.2589, 0.25, -0.0166], ["S", "8d", 0.2576, 0.6319, -0.0126], ["F", "8d", 0.0009, 0.4995, 0.2527]], "relaxed_in": "PBEsol", "starting_structure": "a measured one from the Crystallography Open Database", "before_relaxation": {"space_group": "Pnma", "cell": {"a": 5.936, "b": 18.842, "c": 5.949}, "sites": [["Sr", "8d", 0.247, 0.0736, 0.002], ["Sn", "4c", 0.335, 0.25, 0.553], ["S", "4c", 0.245, 0.25, 0.001], ["S", "8d", 0.246, 0.6338, 0.006], ["F", "8d", 0.027, 0.503, 0.232]]}}, "measured": ["Measured at an unlisted temperature: a = 5.936 Å, b = 18.842 Å and c = 5.949 Å (Inorganic Chemistry 45, 917, 2006; COD 4343867). The relaxed volume is 2.0% smaller. In the measured cell, the relaxed fractional coordinates put every atom within 0.21 Å of its measured place."], "notes_on_the_results": {"notes": ["Relaxed Sr₂SnS₃F₂: space group Pnma, 32 atoms in the primitive cell, 20.38 Å³ per atom, 4.36 g/cm³", "Neighbours: Sr has 4 F (2 at 2.49, 1 at 2.50 and 1 at 2.51 Å) and 5 S at 3.09 to 3.32 Å [1 more S at 3.86 Å]. Sn has 4 S (2 at 2.36, 1 at 2.45 and 1 at 2.48 Å) [SnS₄, with angles of 99, 103, 110 and 141°]. S1 has 2 Sn at 2.45 and 2.48 Å (94° apart) and 2 Sr at 3.32 Å. S2 has 1 Sn at 2.36 Å and 4 Sr at 3.09 to 3.19 Å. F has 4 Sr (2 at 2.49, 1 at 2.50 and 1 at 2.51 Å). The shortest Sn–Sn distance is 3.62 Å.", "DFT ends in this structure both from the starting structure and from a learned potential's guess.", "Formation energy: −2.211 eV per atom, from fcc Sr (space group Fm-3m), white Sn (space group I4_1/amd; PBEsol puts this form 26 meV per atom lower than grey Sn), orthorhombic S₈ (space group Fddd) and F₂ molecules.", "Magnetism: no moments survive from a start with parallel spins.", "Band gap (PBEsol): 1.99 eV, direct, at Γ."]}, "run_times": {"this_calculation": ["The learned potential PET-MAD, first guess at the structure, which DFT may not use (32 atoms): 13 s on 4 vCPUs (Intel Xeon).", "PBEsol single point, 2 runs (32 atoms, 16 k-points, spin-polarised): 27 s each on 4 vCPUs (AMD EPYC).", "PBEsol single point (32 atoms, 80 k-points): 10 s on 16 vCPUs (AMD EPYC).", "PBEsol relaxation (32 atoms, 16 k-points, 6 steps): 10 s on 16 vCPUs (AMD EPYC).", "PBEsol relaxation (32 atoms, 12 k-points, 5 steps): 20 s on 4 vCPUs (AMD EPYC).", "PBEsol single point with band energies (32 atoms, 16 k-points, bands at 48 k-points): 17 s on 16 vCPUs (AMD EPYC).", "PBEsol single point with band energies (32 atoms, 16 k-points, bands at 4 k-points): 16 s on 4 vCPUs (AMD EPYC).", "Together these used 17 vCPU-minutes."]}}